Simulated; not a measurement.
{"formula": "SrHfGe2O7", "space_group": "C2", "property": "spin–orbit splittings at the band edges", "method": {"name": "r²SCAN with spin–orbit coupling", "program": "dft", "known_error": "In our tests on 11 semiconductors with no atom heavier than tellurium, r²SCAN's split-off energies were typically 5% under the measured ones (in Carrier and Wei, arXiv:cond-mat/0403409), while its gaps are usually too narrow, and its spin splittings have had only one test against measurement (Sakano et al., arXiv:1205.3005)."}, "notes": ["The bands, and so the gap, were made self-consistent with spin–orbit coupling, with no atom moved.", "The remaining notes are on the crystal's structure and ground state.", "The gap in r²SCAN is typically 20 to 30% too narrow, by our tests."], "values": {"r²SCAN_gap_without_the_coupling_eV": 4.54, "r²SCAN_gap_with_the_coupling_eV": 4.54, "valence_top_at": "Γ", "conduction_bottom_at": "Γ", "valence_spin_splitting_meV": 0, "valence_spin_splitting_coefficient_α_eV_Å": "under 0.05", "conduction_spin_splitting_meV": 0, "conduction_spin_splitting_coefficient_α_eV_Å": "under 0.05"}, "structure": {"cell": {"a": 7.2, "b": 8.835, "c": 4.846, "beta": 100.15}, "sites": [["Sr", "2a", 0, 0, 0], ["Hf", "2a", 0, 0.5949, 0], ["Ge", "4c", 0.2165, 0.2713, 0.4275], ["O", "2b", 0, 0.1935, 0.5], ["O", "4c", 0.1224, 0.7771, 0.2628], ["O", "4c", 0.1758, 0.439, 0.235], ["O", "4c", 0.2169, 0.6284, 0.7846]], "relaxed_in": "r²SCAN", "starting_structure": "a calculated one from the Open Quantum Materials Database"}, "ground_state": {"method": "r²SCAN", "program": "dft", "energy_above_hull_meV_per_atom": 10, "magnetic_order": "none"}, "notes_on_the_results": {"notes": ["Without the coupling, neither edge is a threefold level that lies clear of the other bands, so no split-off energy is given.", "Spins at the valence edge: the band's two branches lie within 1 meV of each other. Near Γ they have no splitting that is linear in k, or one with a coefficient under 0.05 eV Å. The fit gives about 0.011, which is too small to be resolved here.", "Spins at the conduction edge: the band's two branches lie within 1 meV of each other. Near Γ they have no splitting that is linear in k, or one with a coefficient under 0.05 eV Å. The fit gives about 0.011, which is too small to be resolved here."]}, "run_times": {"this_property": ["r²SCAN+SOC single point with band energies (11 atoms, 64 k-points, with a search for the band edges over many further k-points): 35 s on 16 vCPUs (AMD EPYC)."]}}